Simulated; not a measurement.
{"formula": "PmHoO2Te", "space_group": "P2_1/m", "property": "Bader charges", "method": {"name": "r²SCAN, with Bader's analysis of the density", "program": "our DFT code", "known_error": "In our tests on ten compounds of lanthanides with 4f in the core, our DFT code's charge on the lanthanide was 0.03 to 0.08 e higher than VASP's, and no other element's differed by more."}, "notes": ["A Bader charge is not an oxidation state: in a salt it's usually smaller, and in an alloy it also counts how the atoms share the space.", "Our own script averages the atoms' charges, and gives any maximum of the density on a bond between two like atoms of a non-metal or metalloid to those atoms.", "The values leave out spin–orbit coupling.", "The remaining notes are on the crystal's structure and ground state.", "Pm and Ho are calculated as trivalent, with their 4f electrons held in the core, so those moments and levels are left out. Their PAW files are pslibrary's, regenerated with an added f projector that was set by agreement with VASP.", "The gap in r²SCAN is usually too narrow, but the 4f levels that are left out, above all Pr's and Tb's, can really lie inside a wide gap, and make the real one narrower still.", "The ground state's values with spin–orbit coupling are our DFT code's without it, plus the changes that VASP finds in r²SCAN, since our DFT code can't add it with our PAW files that hold 4f electrons in the core."], "values": {"mean_charges_e": {"Pm": 2.07, "Ho": 2.08, "O": -1.41, "Te": -1.33}, "mean_basin_volumes_Å3": {"Pm": 17.7, "Ho": 14.9, "O": 14.0, "Te": 44.7}}, "structure": {"cell": {"a": 6.861, "b": 4.104, "c": 7.825, "beta": 107.09}, "sites": [["Pm", "2e", 0.1768, 0.25, 0.4241], ["Ho", "2e", 0.1564, 0.25, 0.9129], ["O", "2e", 0.9839, 0.25, 0.6282], ["O", "2e", 0.9896, 0.25, 0.1151], ["Te", "2e", 0.5485, 0.25, 0.251]], "relaxed_in": "r²SCAN", "starting_structure": "a calculated one from the Alexandria database"}, "ground_state": {"method": "r²SCAN", "program": "our DFT code", "energy_above_hull_meV_per_atom": 1, "magnetic_order_without_4f_moments": "none"}, "run_times": {"this_property": ["Our DFT code, r²SCAN single point with Bader charges (10 atoms, 180 k-points): 37 s on 4 vCPUs (Intel Xeon)."]}}